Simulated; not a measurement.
{"formula": "CaSiO3", "space_group": "C2/c", "property": "elastic stiffness", "method": {"name": "r²SCAN, from the stresses under strains of about 1% with the atoms relaxed, at 0 K", "program": "dft", "known_error": "In our tests of r²SCAN on semiconductors and insulators without moments, the bulk modulus was typically 6% from the measured one (167 crystals), and the shear modulus 4%, mostly too high (57)."}, "notes": ["The constants are the independent ones, in Voigt's notation, with x along a and y in the plane of a and b.", "The first three moduli are a polycrystal's, as Hill's means of Reuss's and Voigt's bounds, and they give the sound speeds and the Debye temperature. The hydrostatic bulk modulus is a single crystal's, in the limit of zero pressure. The minimum conductivity is Cahill's estimate of what vibrations alone would carry in the same solid fully disordered, at high temperature, and isn't the crystal's.", "An elastically stable crystal can still have unstable vibrations.", "The remaining notes are on the crystal's structure and ground state.", "A real form can lie above another if it is made at high pressure or temperature. DFT can also misrank two forms, as r²SCAN puts rutile above anatase, and hcp Co above bcc.", "The gap in r²SCAN is typically 20 to 30% too narrow, by our tests."], "caution": "The crystal's structure or ground state is in some doubt; see the notes after the results.", "values": {"bulk_modulus_GPa": 89.3, "shear_modulus_GPa": 51.3, "young_modulus_GPa": 129, "poisson_ratio": 0.26, "elastically_stable": true, "elastic_constants_GPa": {"C11": 134, "C12": 50.5, "C13": 71.0, "C22": 128, "C23": 72.5, "C33": 170, "C44": 68.6, "C55": 71.9, "C66": 47.5, "C15": -3.9, "C25": -3.0, "C35": 5.6, "C46": -0.9}, "density_g_per_cm3": 2.92, "hydrostatic_bulk_modulus_GPa": 87.5, "bulk_modulus_bounds_GPa": [87.5, 91.1], "shear_modulus_bounds_GPa": [49.2, 53.4], "universal_anisotropy_index": 0.47, "bulk_over_shear_modulus": 1.74, "young_moduli_along_x_y_z_GPa": [99.4, 92.5, 112], "linear_compressibilities_along_x_y_z_per_TPa": [4.66, 4.98, 1.8], "longitudinal_sound_speed_km_per_s": 7.34, "transverse_sound_speed_km_per_s": 4.19, "mean_sound_speed_km_per_s": 4.66, "debye_temperature_K": 587, "minimum_lattice_thermal_conductivity_W_per_m_K": 1.6}, "measured": ["Measured on CaSiO3 (wollastonite, P-1): Debye temperature 594 K (from elastic constants).", "Measured: bulk modulus 81 GPa (single crystal, single-crystal XRD in diamond anvil cell to 10 GPa).", "Measured: bulk modulus 76 GPa (single crystal, single-crystal XRD in diamond anvil cell to 13.6 GPa).", "Measured: density 2.9 g/cm³ (pseudowollastonite).", "Measured: density 2.905 g/cm³ (α, pseudowollastonite).", "Measured: density 2.91 g/cm³ (pseudowollastonite).", "Measured on CaSiO3 (wollastonite, P-1): longitudinal speed of sound 7.48 km/s.", "Measured on CaSiO3 (wollastonite, P-1): transverse speed of sound 4.26 km/s."], "structure": {"cell": {"a": 11.806, "b": 6.846, "c": 10.513, "beta": 111.26}, "sites": [["Ca", "4c", 0.25, 0.25, 0], ["Ca", "8f", 0.0869, 0.2407, 0.499], ["Si", "4e", 0, 0.8407, 0.25], ["Si", "8f", 0.1281, 0.4528, 0.2447], ["O", "4e", 0, 0.3581, 0.25], ["O", "8f", 0.0499, 0.0558, 0.8948], ["O", "8f", 0.1116, 0.3061, 0.7477], ["O", "8f", 0.1277, 0.4043, 0.096], ["O", "8f", 0.2293, 0.3989, 0.3876]], "relaxed_in": "r²SCAN", "starting_structure": "a measured one from the Crystallography Open Database"}, "ground_state": {"method": "r²SCAN", "program": "dft", "energy_above_hull_meV_per_atom": 17, "magnetic_order": "none"}, "notes_on_the_results": {"notes": ["The remaining notes are on the crystal's structure and ground state.", "The crystal lies 17 meV per atom above another structure of this formula, a measured one (COD 9005777) in space group P-1."]}, "run_times": {"this_property": ["r²SCAN relaxation in a fixed cell for the elastic constants, 3 runs (30 atoms, 63 k-points, 5 steps): 45 s to 3.5 min each on 4 vCPUs (Intel Xeon 6975P-C), summing to 5.2 min.", "r²SCAN relaxation in a fixed cell for the elastic constants, 6 runs (30 atoms, 63 k-points): from 12 s (1 step) to 3.4 min (6 steps) on 16 vCPUs (Intel Xeon), summing to 10 min.", "Together these used 3.1 vCPU-hours."]}}